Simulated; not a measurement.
{"formula": "SrLa2Si6", "space_group": "P6/mmm", "property": "relaxed structure and formation energy", "method": {"name": "r²SCAN", "program": "dft", "known_error": "On alloys and other crystals with few anions or none in our tests, it missed measured formation enthalpies by 0.05 eV per atom and volumes by 1.5% on average. Its competing phases and elements may have used any of our builds. Put on one zero, their energies agreed within 0.13 meV per atom in nine of ten, but about one magnetic run in fifty ended in another state."}, "notes": ["A learned potential took the relaxation's first steps, and DFT finished it. No distortion of lower symmetry was looked for, except any that an order of spins or orbitals brings, so the crystal may be unstable against one.", "The hull is built from a list of measured and predicted phases of these elements, in the same method. Most of those were relaxed by a learned potential and then loosely by DFT, which in a few left the potential's cell as it was.", "The states at the Fermi level are averaged over about 0.1 eV.", "The formation energy is relative to fcc Sr (ferromagnetic in r²SCAN, unlike the real metal; the moments lower that metal by about 8 meV per Sr atom), double hcp La and diamond Si.", "Our list of phases has no other structure of this formula, so none was compared."], "values": {"formation_energy_eV_per_atom": -0.566, "energy_above_hull_meV_per_atom": 50, "cohesive_energy_eV_per_atom": 4.75, "band_gap_eV": 0.0, "states_at_fermi_level_per_eV_per_atom": 0.6, "unenhanced_sommerfeld_coefficient_mJ_per_K2_per_mol_of_atoms": 1.41, "density_g_per_cm3": 4.48, "volume_Å3_per_atom": 22.01, "magnetic_order": "none", "dimensions_of_bonding": 3, "is_polar": false, "nearest_neighbours_Å": {"Si–Si": 2.35, "La–Si": 3.27, "Sr–Si": 3.28}, "neighbours": {"Sr": "12 Si at 3.28 Å", "La": "12 Si at 3.27 Å", "Si": "3 Si (1 at 2.35 and 2 at 2.39 Å), 4 La at 3.27 Å and 2 Sr at 3.28 Å"}, "lowest_mixture_of_other_formulas": [{"formula": "SrLaSi4", "space_group": "I-4m2", "share_of_atoms": 0.667, "formation_energy_eV_per_atom": -0.573, "structure_is_from": "OQMD"}, {"formula": "LaSi2", "space_group": "I4_1/amd", "share_of_atoms": 0.333, "formation_energy_eV_per_atom": -0.705, "structure_is_from": "the Materials Project"}], "energy_above_that_mixture_meV_per_atom": 50}, "structure": {"cell": {"a": 7.139, "c": 4.488}, "sites": [["Sr", "1a", 0, 0, 0], ["La", "2c", "1/3", "2/3", 0], ["Si", "6k", 0.3352, 0, 0.5]], "relaxed_in": "r²SCAN", "before_relaxation": {"source": "a calculated one from the Alexandria database", "space_group": "P6/mmm", "cell": {"a": 7.205, "c": 4.409}, "sites": [["Sr", "1a", 0, 0, 0], ["La", "2c", "1/3", "2/3", 0], ["Si", "6k", 0.3355, 0, 0.5]]}}, "notes_on_the_results": {"notes": ["No moments survive from a start with parallel spins."]}, "run_times": {"relaxation_and_ground_state": ["The learned potential PET-MAD, first guess at the structure, which DFT may not use (9 atoms): 11 s on 4 vCPUs (Intel Xeon).", "r²SCAN single point, 4 runs (9 atoms): from 7 s (200 k-points, light settings) to 12 s (539 k-points) on 4 vCPUs (AMD EPYC), summing to 39 s.", "r²SCAN relaxation (9 atoms, 243 k-points, 4 steps): 12 s on 4 vCPUs (AMD EPYC).", "r²SCAN relaxation (9 atoms, 539 k-points, 4 steps): 7 s on 16 vCPUs (AMD EPYC).", "r²SCAN single point with band energies (9 atoms, 324 k-points, bands at 116 k-points): 6 s on 16 vCPUs (AMD EPYC).", "Together these used 7.6 vCPU-minutes."]}}